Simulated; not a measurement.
{"formula": "GaGe3Cl7", "space_group": "C2/m", "property": "refractive index and optical absorption", "method": {"name": "r²SCAN+rVV10 by independent particles, moved to HSE06's gap, without excitons, local fields, phonons or spin–orbit coupling", "program": "dft", "known_error": "In our tests on 54 crystals with direct gaps over 1.2 eV, it missed the refractive index measured below the gap by 3% on average, while Abbe numbers were about a quarter too high, and absorption near the edge was often only half the measured."}, "notes": ["The onsets share the error of HSE06's gap. In our tests on 31 oxides and halides of Zn, Cd, Ga, In, Ge, Sn or Sb, HSE06's gap was nearly always narrower than the measured one, by 0.55 eV on average.", "Coordinates of k are in the reciprocal axes of the conventional cell.", "The remaining notes are on the crystal's structure and ground state.", "The gap of a halide in r²SCAN+rVV10 is typically 25 to 35% too narrow, by our tests."], "values": {"refractive_index_at_long_wavelengths": 2.37, "electronic_permittivity": 5.6, "refractive_index_at_589_nm": 2.51, "refractive_index_at_589_nm_by_polarisation": {"at 28° from c": 2.4, "at 44° from a": 2.5, "along b": 2.64}, "birefringence_at_long_wavelengths": 0.169, "birefringence_at_589_nm": 0.242, "abbe_number": 12, "onset_of_direct_absorption_at_1_per_μm_eV": 3.24, "onset_above_band_gap_eV": 0.23, "onset_of_direct_absorption_at_10_per_μm_eV": 3.39, "direct_absorption_at_589_nm_per_μm": 0, "efficiency_of_an_ideal_solar_cell_0.5_μm_thick_by_direct_absorption_percent": 2.4}, "structure": {"cell": {"a": 8.596, "b": 9.803, "c": 6.487, "beta": 106.43}, "sites": [["Ga", "2a", 0, 0, 0], ["Ge", "2b", 0, 0.5, 0], ["Ge", "4h", 0, 0.2743, 0.5], ["Cl", "2c", 0, 0, 0.5], ["Cl", "4i", 0.3422, 0, 0.2932], ["Cl", "8j", 0.1737, 0.2978, 0.2215]], "relaxed_in": "r²SCAN+rVV10", "starting_structure": "a guess, made by putting other elements into a known structure and scaling its cell"}, "ground_state": {"method": "r²SCAN+rVV10", "program": "dft", "energy_above_hull_meV_per_atom": 217, "magnetic_order": "none"}, "notes_on_the_results": {"notes": ["Every transition is moved up by 0.63 eV, which makes the least direct gap 3.23 eV, as in HSE06. The band gap in HSE06 is 3.01 eV, and without phonons nothing is absorbed between the two.", "The transition across r²SCAN+rVV10's least direct gap, at the zone-boundary point k = (0.5, 0.5, 0), is allowed: its Kane energy 2|p|²/m is 1.63 eV, as a mean over polarisations.", "Some polarisation reaches 1 per μm at 3.23 eV, and at 3.63 eV all of them do, a spread of 0.40 eV. The first polarisation lies along b and the last at 31° from c, 90° apart.", "Up to 10 eV, the mean ε₂, smoothed by 0.1 eV, has a peak of 10 at 5.8 eV.", "Sunlight (AM1.5G) offers 1.8 mA/cm² above the band gap of 3.01 eV, of which a film 500 nm thick on a mirror, with no reflection at its front, absorbs 1.0 by direct transitions. With only the radiative loss of a perfect absorber with that gap, a film's efficiency would be 2.4%."]}, "run_times": {"this_property": ["HSE06 single point with band energies (11 atoms, 48 k-points, bands at 6 k-points): 29 s on 16 vCPUs (Intel Xeon).", "r²SCAN+rVV10 single point with independent-particle optics (11 atoms, 75 k-points, 101 bands, k·p interpolation between the k-points): 76 s on 4 vCPUs (Intel Xeon).", "r²SCAN+rVV10 single point with independent-particle optics (11 atoms, 75 k-points, 1 k-point for the optics, 22 empty bands): 24 s on 4 vCPUs (Intel Xeon).", "Together these used 14 vCPU-minutes."]}}